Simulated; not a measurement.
{"formula": "BaPt2SnSb", "space_group": "P4/nmm", "property": "Mössbauer parameters", "of": {"nucleus": "121Sb"}, "method": {"name": "r²SCAN", "program": "dft", "known_error": "In our tests its isomer shifts missed 16 measured ones by 0.5 mm/s on average, and its quadrupole couplings missed 83 measured ones of various elements, three of them Sb's, by 10% in the median."}, "notes": ["The parameters are for atoms at rest. Velocities are for the γ ray of 37.13 keV. The coupling is eQVzz, for the ground level's tabulated quadrupole moment Q of −543 mb (Stone, IAEA, INDC(NDS)-0833, 2021).", "The isomer shift is against InSb, from the density at the nucleus by a straight line that is fitted to the measured shifts of 16 sites. In our tests that line put InSb itself at +0.47 mm/s, and not at zero. How well it ranks similar crystals hasn't been tested.", "Spin–orbit coupling is left out, which can move the gradients at and beside Pt, Sn and Sb. In our tests it moved some heavy elements' by next to nothing, and Bi's in Bi₂Se₃ by over half."], "caution": "Some of these results are doubtful; see the notes after them.", "values": {"sites": {"Sb": {"isomer_shift_mm_per_s": 1.02, "quadrupole_coupling_mm_per_s": -1.32, "Vzz_1e21_V_per_m2": 3.0, "asymmetry": 0, "Vzz_axis": "along c (towards a neighbouring Pt)"}}}, "structure": {"origin_choice": 2, "cell": {"a": 4.741, "c": 10.747}, "sites": [["Ba", "2c", 0.25, 0.25, 0.2453], ["Pt", "2a", 0.75, 0.25, 0], ["Pt", "2c", 0.25, 0.25, 0.6246], ["Sn", "2b", 0.75, 0.25, 0.5], ["Sb", "2c", 0.25, 0.25, 0.8766]], "relaxed_in": "r²SCAN", "starting_structure": "a calculated one from the Open Quantum Materials Database"}, "ground_state": {"method": "r²SCAN", "program": "dft", "energy_above_hull_meV_per_atom": 13, "magnetic_order": "none"}, "notes_on_the_results": {"notes": ["At Sb, a coarser mesh of k-points changes the quadrupole coupling by 0.14 mm/s.", "By Löwdin's projections, Sb's valence shell holds 1.57 s and 3.38 p electrons, of which the p orbital along the axis of Vzz holds 1.11 electrons, and the two across it 1.14 each on average. These counts move charge from anions to cations, so they compare only between sites with like neighbours, and to about 0.03 electron. In our tests an imbalance of under 0.2 electron followed the gradient poorly. In a few test crystals an s electron was worth about −19 mm/s of shift, and a p electron +1.", "The remaining notes are on the crystal's structure and ground state.", "Another structure of this formula, one from OQMD in space group P2_1/m, lies 10 meV per atom below the crystal."]}, "run_times": {"this_property": ["r²SCAN single point with electric field gradients, 2 runs (10 atoms): 13 s (768 k-points) and 43 s (1,620 k-points) on 16 vCPUs (Intel Xeon).", "r²SCAN single point (10 atoms, 384 k-points): 54 s on 4 vCPUs (Intel Xeon).", "Together these used 19 vCPU-minutes."]}}